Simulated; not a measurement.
{"formula": "LaYO3", "space_group": "P2_1/m", "property": "thermal expansion", "method": {"name": "the quasi-harmonic approximation to first order (Grüneisen's relation), by finite displacements in r²SCAN", "program": "The DFT code for the forces and stresses, with our own scripts for the phonons and their sums", "known_error": "In our test of r²SCAN on 31 insulators without moments, mostly simple and all bonded in three dimensions, the mean coefficient near 300 K was typically 9% from the measured one, and nine in ten were within 20%, while the seven whose axes were compared, all uniaxial, were typically 1 × 10⁻⁶/K off along an axis and 4 at worst, which a crystal that expands more may exceed."}, "notes": ["The phonons are frozen waves at 6 special wavevectors, in supercells of up to 40 atoms, with the crystal pulled and pushed by up to 0.8%.", "The modes and the stiffness are kept as at 0 K, so above 300 K a real crystal's coefficient usually rises further than these do.", "The full quasi-harmonic approximation, which lets the crystal soften as it swells, tends to overshoot in insulators. Here the full approximation takes each frequency as a straight line in the strain. In our test on seven cubic crystals, a fifth to a third of its rise over the first-order value came from that simplification.", "The listed modes are at the volume of 0 K, and their Grüneisen parameters are for pressure from all sides. A single mode's is less sure than a group's, above all at a low frequency.", "Left out are defects, melting and other changes of phase, and any anharmonicity beyond the modes' shift with strain.", "A mean coefficient is over the directions, and at one temperature unless a range is named. The bulk moduli are Reuss's bound. Those at 0 and 300 K are the static lattice's at those temperatures' volumes, so they have only the softening that comes from swelling. The modes are grouped by frequency, and their Grüneisen parameters are weighted by heat capacity. Those, the thermal pressures and any compliances are at the volume of 0 K with zero-point motion, and the mean coefficient is the thermal pressure over three times the modulus there.", "Wavevectors q are in the reciprocal axes of the conventional cell.", "The remaining notes are on the crystal's structure and ground state.", "The gap in r²SCAN is typically 20 to 30% too narrow, by our tests."], "caution": "The crystal's structure or ground state is in some doubt; see the notes after the results.", "values": {"mean_linear_expansion_at_300_K_1e-6_per_K": 8.6, "expansion_by_axis_at_300_K_1e-6_per_K": {"a": 9.8, "b": 7.6, "c": 10.4}, "principal_expansions_at_300_K_1e-6_per_K": [3.7, 7.6, 14.5], "mean_linear_expansion_by_temperature_1e-6_per_K": {"100 K": 4.6, "200 K": 7.4, "300 K": 8.6, "400 K": 9.2, "500 K": 9.5, "700 K": 9.8, "1000 K": 9.9, "1300 K": 10.0}, "mean_linear_expansion_from_300_to_1000_K_1e-6_per_K": 9.6, "fully_quasi_harmonic_expansion_at_300_K_1e-6_per_K": 9.1, "mean_gruneisen_parameter_at_300_K": 1.13, "mean_frequency_by_third_of_the_modes_cm-1": {"lowest": 122, "middle": 272, "highest": 477}, "gruneisen_parameter_by_third_of_the_modes": {"lowest": 1.5, "middle": 0.7, "highest": 1.1}, "part_of_mean_expansion_by_third_of_the_modes_1e-6_per_K": {"lowest": 4.5, "middle": 1.9, "highest": 2.2}, "thermal_pressure_at_300_K_MPa_per_K": 2.1, "zero_point_swelling_percent_of_volume": 0.57, "volume_at_300_K_Å3_per_atom": 18.91, "density_at_300_K_g_per_cm3": 4.84, "static_bulk_modulus_GPa": 83, "bulk_modulus_at_0_K_GPa": 80, "bulk_modulus_at_300_K_GPa": 77, "heat_capacity_at_constant_pressure_at_300_K_J_per_K_mol_atoms": 20.9, "specific_heat_at_300_K_J_per_g_K": 0.379, "calculated_wavevectors": [{"at": "q = (0, 0, 1/4)", "percent_of_zone": 12.5, "modes_as_cm-1_and_gruneisen_parameter": [[18, 3.0], [36, 0.3], [56, 2.5], [83, 0.6], [97, 0.8], [119, 1.7], [122, 2.5], [149, 2.0], [156, 1.3], [169, 1.0], [196, 2.16], [198, 1.56], [212, 0.09], [227, 0.94], [240, 0.7], [261, 0.83], [301, 0.29], [332, 1.25], [341, 0.14], [378, 0.91], [399, 1.7], [408, 0.94], [419, 1.39], [442, 0.8], [457, 1.52], [479, 0.35], [500, 0.76], [524, 0.96], [597, 1.17], [606, 1.1]]}, {"at": "q = (1/2, 0, −1/4)", "percent_of_zone": 12.5, "modes_as_cm-1_and_gruneisen_parameter": [[61, 3.3], [69, 2.1], [75, -0.2], [96, 0.7], [109, 1.3], [112, 3.4], [121, 0.1], [136, 1.2], [156, 0.9], [167, 1.4], [176, 1.06], [192, 2.29], [210, 1.49], [230, 0.24], [271, 0.02], [294, 0.92], [306, 0.08], [340, 1.2], [347, 1.14], [359, 0.82], [387, 1.44], [404, 0.77], [411, 0.94], [424, 1.5], [442, 0.81], [478, 0.35], [542, 1.22], [550, 1.22], [569, 1.3], [578, 0.86]]}, {"at": "q = (0, 1/4, 1/4)", "percent_of_zone": 25.0, "modes_as_cm-1_and_gruneisen_parameter": [[63, 1.9], [68, 1.4], [89, 1.6], [107, 2.6], [113, 1.3], [133, 0.3], [138, 1.8], [151, 1.8], [174, 1.54], [187, 1.42], [200, 1.11], [217, -0.2], [226, 0.34], [241, 0.82], [257, 0.88], [266, 1.13], [280, 0.59], [313, 0.97], [335, 0.9], [348, 1.01], [360, 0.99], [380, 1.48], [416, 1.53], [437, 1.09], [455, 1.45], [469, 0.84], [524, 0.92], [557, 0.7], [581, 0.83], [610, 0.65]]}, {"at": "q = (1/2, 1/4, −1/4)", "percent_of_zone": 25.0, "modes_as_cm-1_and_gruneisen_parameter": [[74, 3.2], [88, 0.4], [95, 1.4], [106, 1.2], [115, 1.1], [130, 1.2], [146, 1.4], [152, 1.7], [165, 1.4], [176, 1.43], [198, 0.95], [218, 0.07], [234, 1.09], [254, 0.82], [277, 0.5], [287, 0.61], [303, 0.01], [312, 1.28], [339, 1.36], [352, 1.37], [354, 0.52], [386, 1.33], [415, 1.42], [424, 1.08], [445, 0.95], [471, 1.06], [538, 1.16], [545, 1.01], [573, 0.66], [593, 0.68]]}, {"at": "q = (0, 1/2, 1/4)", "percent_of_zone": 12.5, "modes_as_cm-1_and_gruneisen_parameter": [[92, 2.0], [92, 2.0], [113, 3.1], [113, 3.1], [132, 1.5], [132, 1.5], [148, 0.5], [148, 0.5], [198, 0.8], [198, 0.8], [221, 0.06], [221, 0.06], [244, 0.65], [244, 0.65], [265, 0.62], [265, 0.62], [294, 0.9], [294, 0.9], [317, 0.9], [317, 0.9], [361, 1.66], [361, 1.66], [429, 1.35], [429, 1.35], [461, 1.05], [461, 1.05], [529, 0.93], [529, 0.93], [598, 0.56], [598, 0.56]]}, {"at": "q = (1/2, 1/2, −1/4)", "percent_of_zone": 12.5, "modes_as_cm-1_and_gruneisen_parameter": [[91, 2.0], [91, 2.0], [105, 0.9], [105, 0.9], [135, 1.8], [135, 1.8], [159, 0.6], [159, 0.6], [192, 1.72], [192, 1.72], [219, 0.29], [219, 0.29], [260, 0.4], [260, 0.4], [290, 1.08], [290, 1.08], [302, 0.87], [302, 0.87], [315, 0.32], [315, 0.32], [364, 1.67], [364, 1.67], [433, 0.9], [433, 0.9], [458, 1.45], [458, 1.45], [516, 0.99], [516, 0.99], [592, 0.53], [592, 0.53]]}]}, "measured": ["Measured on LaYO3 (Pnma): linear thermal expansion coefficient 11.4 10⁻⁶/K (doped with 10 mol% Sr, moist air, dilatometry).", "Measured on LaYO3 (Pnma): linear thermal expansion coefficient 11.1 10⁻⁶/K (doped with 10 mol% Sr, dry air, dilatometry)."], "structure": {"cell": {"a": 5.818, "b": 3.965, "c": 8.258, "beta": 100.87}, "sites": [["La", "2e", 0.2248, 0.25, 0.3928], ["Y", "2e", 0.3946, 0.25, 0.833], ["O", "2e", 0.0651, 0.25, 0.6587], ["O", "2e", 0.4341, 0.25, 0.1156], ["O", "2e", 0.5532, 0.25, 0.6183]], "relaxed_in": "r²SCAN", "starting_structure": "a calculated one from the Alexandria database"}, "ground_state": {"method": "r²SCAN", "program": "dft", "energy_above_hull_meV_per_atom": 97, "magnetic_order": "none"}, "notes_on_the_results": {"notes": ["As a check, a set that samples the zone more coarsely (2 special wavevectors, in supercells of up to 40 atoms) gives a mean coefficient of 8.5 × 10⁻⁶/K and a mean Grüneisen parameter of 1.12, both at 300 K. In one direction the two sets' coefficients differ by up to 1.1 × 10⁻⁶/K. Both sets were chosen by the learned potentials PET-MAD and PET-OMat, which give 11.1 and 6.7 × 10⁻⁶/K for the mean coefficient at 300 K, on structures that the potentials relaxed and DFT didn't.", "In the coarser set of wavevectors, the Grüneisen parameters of the groups of modes differ by up to 0.02, and their mean frequencies by up to 1%.", "Modes with a negative Grüneisen parameter cancel under 1% of what the rest adds to the mean coefficient. In the coarser set that share is 0%.", "In so low a symmetry the expansion's principal directions needn't be the cell's axes. That of the lowest coefficient lies at 49° to a, 90° to b and 52° to c, and that of the highest at 41° to a, 90° to b and 38° to c. At the rate that holds at 300 K, β changes by +0.61° for each 1000 K.", "In DFT the crystal has no imaginary mode at the wavevectors that were calculated for these numbers, near the volume that zero-point motion gives it. It is stable throughout the zone in the learned potentials PET-MAD and PET-OMat, on structures that the potentials relaxed and DFT didn't.", "A separate calculation of its harmonic spectrum, by frozen waves, found no imaginary mode at its own wavevectors.", "The remaining notes are on the crystal's structure and ground state.", "Another structure of this formula, one from the Materials Project in space group Pnma, lies 81 meV per atom below the crystal."]}, "run_times": {"this_property": ["The learned potential PET-MAD, relaxation, and quasi-harmonic phonons in supercells (10-atom unit cell): 96 s on 4 vCPUs (Intel Xeon).", "The learned potential PET-OMat, relaxation, and quasi-harmonic phonons in supercells (10-atom unit cell): 74 s on 4 vCPUs (Intel Xeon).", "r²SCAN single point, 52 runs (10 atoms, 120 k-points): 10 to 21 s each on 4 vCPUs (Intel Xeon), summing to 13 min.", "r²SCAN single point, 768 runs (40 atoms): from 11 s (24 k-points) to 69 s (3×3×3 k-mesh) on 16 vCPUs, summing to 6.8 h.", "Together these used 109 vCPU-hours."]}}